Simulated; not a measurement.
{"formula": "Na6WP4", "space_group": "P6_3mc", "property": "relaxed structure and formation energy", "method": {"name": "r²SCAN", "program": "dft", "known_error": "On compounds other than oxides and halides in our tests, it missed measured formation enthalpies by 0.06 eV per atom and volumes by 1.6% on average. Its competing phases and elements may have used any of our builds. Put on one zero, their energies agreed within 0.13 meV per atom in nine of ten, but about one magnetic run in fifty ended in another state."}, "notes": ["A learned potential took the relaxation's first steps, and DFT finished it. No distortion of lower symmetry was looked for, except any that an order of spins or orbitals brings, so the crystal may be unstable against one.", "The values with spin–orbit coupling rest on a further run, with no atom moved. All the others leave it out.", "The hull is built from a list of measured and predicted phases of these elements, in the same method. Most of those were relaxed by a learned potential and then loosely by DFT, which in a few left the potential's cell as it was.", "In our tests the cohesive energies of 22 transition metals missed by 0.4 eV per atom on average, and a compound carries its elements' errors in proportion.", "A label such as Na1 counts that element's sites, in the structure's order.", "The formation energy is relative to bcc Na, bcc W and black P (measured enthalpies usually start from red P or else from white P, which lies higher).", "Our list of phases has no other structure of this formula, so none was compared.", "The gap in r²SCAN is typically 20 to 30% too narrow, by our tests."], "values": {"formation_energy_eV_per_atom": -0.552, "energy_above_hull_meV_per_atom": 0, "cohesive_energy_eV_per_atom": 3.09, "band_gap_eV": 1.52, "gap_is_direct": false, "least_direct_gap_eV": 1.55, "density_g_per_cm3": 2.88, "volume_Å3_per_atom": 23.37, "magnetic_order": "none", "formation_energy_with_spin_orbit_eV_per_atom": -0.547, "band_gap_with_spin_orbit_eV": 1.44, "least_direct_gap_with_spin_orbit_eV": 1.51, "dimensions_of_bonding": 3, "is_polar": true, "nearest_neighbours_Å": {"W–P": 2.3, "Na–P": 2.88}, "neighbours": {"Na1": "4 P (2 at 2.88, 1 at 2.89 and 1 at 2.94 Å) [NaP₄, with angles of 80, 105, 109 and 135°]", "Na2": "6 P at 2.96 to 3.48 Å, 2 W at 3.24 and 3.49 Å and 4 Na (2 at 3.30 and 2 at 3.49 Å) [NaP₆ octahedron, uneven bonds, angles 68 to 103°]", "W": "4 P (1 at 2.30 and 3 at 2.31 Å) [WP₄ tetrahedron]", "P1": "1 W at 2.30 Å and 9 Na (3 at 2.94, 3 at 2.96 and 3 at 3.48 Å)", "P2": "1 W at 2.31 Å and 7 Na at 2.88 to 3.18 Å"}, "lowest_mixture_of_other_formulas": [{"formula": "Na3P", "space_group": "P6_3/mmc", "share_of_atoms": 0.48, "formation_energy_eV_per_atom": -0.469, "structure_is_from": "the Materials Project"}, {"formula": "Na5P4", "space_group": "C2/m", "share_of_atoms": 0.292, "formation_energy_eV_per_atom": -0.513, "structure_is_by_analogy": true}, {"formula": "NaW4P5", "space_group": "P6_3/mmc", "share_of_atoms": 0.227, "formation_energy_eV_per_atom": -0.463, "structure_is_from": "our own calculations"}], "energy_above_that_mixture_meV_per_atom": -72}, "structure": {"cell": {"a": 9.117, "c": 7.142}, "sites": [["Na", "6c", 0.1477, 0.8523, 0], ["Na", "6c", 0.4676, 0.5324, 0.3228], ["W", "2b", "1/3", "2/3", 0.7107], ["P", "2b", "1/3", "2/3", 0.0329], ["P", "6c", 0.1946, 0.8054, 0.6083]], "relaxed_in": "r²SCAN", "before_relaxation": {"source": "a calculated one from the Materials Project", "space_group": "P6_3mc", "cell": {"a": 9.1, "c": 7.131}, "sites": [["Na", "6c", 0.1477, 0.8523, 0], ["Na", "6c", 0.4673, 0.5327, 0.3227], ["W", "2b", "1/3", "2/3", 0.7107], ["P", "2b", "1/3", "2/3", 0.0332], ["P", "6c", 0.1944, 0.8056, 0.6085]]}}, "notes_on_the_results": {"notes": ["Through its 4 P, Na1 shares faces with 2 Na, edges with 2 Na and 1 W, and corners with 16 Na (Na–P–Na 89 to 150°) and 2 W. Through its 6 P, Na2 shares faces with 4 Na and 1 W, edges with 6 Na and 1 W, and corners with 16 Na (Na–P–Na 120 to 150°) and 1 W. Through its 4 P, W shares faces with 3 Na, edges with 6 Na, and corners with 9 Na.", "The relaxed crystal is itself among the listed phases, one from the Materials Project, and the Materials Project or the COD lists a sample in its space group.", "No moments survive from a start with parallel spins.", "The band gap is indirect, from a point near k = (0.5, 0, 0.33) to L. At their nearest, the two edges' k-points lie 0.15 Å⁻¹ apart. The least direct gap lies at a point near k = (0.49, 0, 0.41). Here k is in the reciprocal axes of the conventional cell."]}, "run_times": {"relaxation_and_ground_state": ["The learned potential PET-MAD, first guess at the structure, which DFT may not use (22 atoms): 13 s on 4 vCPUs (AMD EPYC).", "r²SCAN single point, 3 runs (22 atoms): from 18 s (3×3×3 k-mesh) to 38 s (36 k-points, spin-polarised) on 4 vCPUs (AMD EPYC), summing to 93 s.", "r²SCAN relaxation (22 atoms, 36 k-points, 5 steps): 13 s on 16 vCPUs (AMD EPYC).", "r²SCAN single point with band energies, 3 runs (22 atoms, 36 k-points): from 15 s (bands at 24 k-points) to 19 s (bands at 40 k-points) on 16 vCPUs (AMD EPYC), summing to 52 s.", "r²SCAN+SOC single point with band energies (22 atoms, 3×3×3 k-mesh, bands at 10 k-points): 26 s on 16 vCPUs (AMD EPYC).", "Together these used 31 vCPU-minutes."]}}